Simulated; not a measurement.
{"formula": "Ca2FeRh2", "space_group": "Immm", "property": "band gap", "method": {"name": "HSE06, without phonons or spin–orbit coupling", "program": "dft", "known_error": "In our tests HSE06 closed several narrow gaps, of up to 0.3 eV, and an optical one of 0.75 eV. A zero can also be false where the real crystal has a lower symmetry."}, "notes": ["The remaining notes are on the crystal's structure and ground state.", "r²SCAN puts the magnetic metals Cr, Fe and Co too low in energy beside many of their compounds, so one that has been made can seem unstable, most of all where that element is among its competing phases.", "A non-collinear magnetic order, of which none was calculated, may be lower.", "r²SCAN can give a metal moments that are too large, or that the real one lacks, and can choose the wrong order."], "structure": {"cell": {"a": 3.983, "b": 5.611, "c": 8.927}, "sites": [["Ca", "4i", 0, 0, 0.2932], ["Fe", "2b", 0, 0.5, 0.5], ["Rh", "4g", 0, 0.2633, 0]], "relaxed_in": "r²SCAN", "starting_structure": "a calculated one from the Alexandria database"}, "values": {"band_gap_eV": 0.0}, "ground_state": {"method": "r²SCAN", "program": "dft", "energy_above_hull_meV_per_atom": 19, "band_gap_eV": 0.0, "magnetic_order": "antiferromagnetic"}, "run_times": {"this_property": ["HSE06 single point with band energies (10 atoms, 84 k-points, bands at 13 k-points, spin-polarised): 55 s on 16 vCPUs (AMD EPYC).", "HSE06 single point (10 atoms, 84 k-points, spin-polarised): 39 s on 16 vCPUs (AMD EPYC).", "Together these used 25 vCPU-minutes."]}}